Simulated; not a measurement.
{"formula": "Ca3Rh4Sb4", "space_group": "Immm", "property": "plasma frequency and Fermi velocity", "method": {"name": "r²SCAN", "program": "The DFT code and BoltzTraP2 26.3.1", "known_error": "In our tests on 28 metals, its plasma frequencies missed the measured ones by 13% in the median and were mostly too high, most of all in the magnets Fe and FeSn, at 1.7 and 2.6 times the measured."}, "notes": ["BoltzTraP2 interpolated the bands from 1110 irreducible k-points. The sums over the Fermi surface are at 300 K, without spin–orbit coupling. The plasma frequency is Drude's, unscreened. All electrons are taken to have one mean free path λ, which isn't calculated. Correlations that make electrons heavier are left out."], "structure": {"cell": {"a": 4.367, "b": 7.421, "c": 14.263}, "sites": [["Ca", "2a", 0, 0, 0], ["Ca", "4j", 0.5, 0, 0.374], ["Rh", "8l", 0, 0.3027, 0.3215], ["Sb", "4h", 0, 0.2003, 0.5], ["Sb", "4i", 0, 0, 0.2202]], "relaxed_in": "r²SCAN", "starting_structure": "a calculated one from the Alexandria database"}, "values": {"plasma_frequency_eV": 3.1, "rms_fermi_velocity_1e5_m_per_s": 3.38, "resistivity_times_mean_free_path_1e-16_ohm_m2": 19.2, "lowest_plasma_frequency_eV": 2.68, "highest_plasma_frequency_eV": 3.75, "resistivity_times_mean_free_path_along_best_axis_1e-16_ohm_m2": 13.5, "resistivity_times_mean_free_path_along_worst_axis_1e-16_ohm_m2": 27.4}, "ground_state": {"method": "r²SCAN", "program": "dft", "energy_above_hull_meV_per_atom": 65, "magnetic_order": "none"}, "notes_on_the_results": {"notes": ["The plasma frequency is 3.75 eV along a, 2.78 along b and 2.68 along c, with a root mean square of 3.10. On their own k-mesh, these sums have 0.68 states per eV and atom at the Fermi level.", "The resistivity times λ is 13.5 × 10⁻¹⁶ Ω m² along a, 22.0 along b and 27.4 along c, with a harmonic mean of 19.2."]}, "run_times": {"this_property": ["r²SCAN single point with band energies, 7 runs (11 atoms, 192 k-points): from 12 s (bands at 77 k-points) to 40 s (bands at 1,110 k-points) on 16 vCPUs (AMD EPYC), summing to 3.0 min.", "BoltzTraP2, band interpolation and Boltzmann transport, 4 runs (11 atoms, 6 bands): from 2 s (77 irreducible k-points) to 7 s (1,110 irreducible k-points) on 4 vCPUs (Intel Xeon), summing to 15 s.", "Together these used 49 vCPU-minutes."]}}